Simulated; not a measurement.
{"material": "amorphous Hf₈₂Y₁₀La₈ oxide", "nominal_atomic_percent": {"Hf": 28.18, "La": 2.75, "O": 65.64, "Y": 3.44}, "how_its_cells_were_made": "The learned potential PET-MAD-S 1.6 cooled 6 melts of about 99 atoms (starting temperature 4400 to 4500 K) at 97 to 300 K/ps, with its pressure corrected to DFT's, to 45% of their starting temperature, and then to 300 K in a few ps. VASP, in r²SCAN+rVV10 without spin, then relaxed each glass's atoms and volume at 0 K. Springs kept the hot anions from pairing. So fast a quench leaves more disorder than a real glass has, and the composition may really crystallise or unmix.", "cell": "Number 6 of 6. One cell's values scatter about the glass's.", "atoms_in_the_cell": {"Hf": 28, "La": 3, "O": 65, "Y": 3}, "structure": {"method": "A learned potential's quench, last relaxed in r²SCAN+rVV10 by our DFT code.", "cubic_cell_side_angstrom": 10.781, "positions_angstrom": {"Hf": [[10.23, 0.45, 1.23], [7.81, 3.0, 2.54], [9.89, 5.82, 4.11], [8.55, 8.78, 2.28], [0.88, 8.74, 4.19], [1.01, 8.02, 0.85], [6.71, 6.04, 2.06], [9.62, 5.43, 7.93], [4.0, 4.7, 10.37], [1.22, 0.93, 6.16], [5.77, 4.22, 7.02], [7.14, 10.64, 8.06], [5.54, 8.81, 3.3], [8.43, 8.07, 9.7], [0.52, 2.62, 8.94], [2.2, 5.58, 2.79], [4.57, 3.22, 3.16], [8.72, 3.04, 6.08], [1.9, 10.2, 9.3], [4.08, 1.45, 8.68], [10.01, 9.55, 7.38], [1.93, 7.04, 8.47], [5.89, 1.37, 5.4], [2.17, 2.51, 0.8], [4.18, 6.47, 5.33], [0.19, 2.69, 3.62], [3.06, 0.01, 2.94], [3.87, 9.6, 6.12]], "La": [[7.65, 7.58, 5.7], [5.92, 0.7, 0.72], [4.67, 8.1, 10.58]], "O": [[6.35, 1.73, 3.21], [5.47, 10.57, 6.85], [5.0, 2.33, 7.09], [10.34, 9.54, 2.77], [0.1, 10.03, 5.65], [8.33, 10.43, 1.14], [7.29, 2.5, 0.69], [6.66, 8.1, 1.47], [0.56, 9.94, 0.09], [10.41, 3.5, 7.22], [8.9, 10.04, 9.04], [0.87, 5.73, 7.45], [3.24, 7.81, 6.86], [9.45, 1.78, 2.56], [7.71, 1.36, 6.75], [0.78, 4.69, 4.34], [5.22, 8.28, 5.3], [10.24, 7.58, 4.97], [9.35, 7.6, 7.88], [8.13, 9.56, 6.6], [4.23, 2.19, 4.75], [2.37, 7.15, 4.29], [2.08, 2.49, 7.54], [8.35, 4.8, 1.38], [3.42, 4.15, 1.61], [3.82, 5.03, 6.74], [9.48, 7.88, 0.65], [2.42, 8.44, 10.13], [0.94, 3.87, 1.97], [8.26, 6.1, 9.53], [0.98, 8.81, 8.07], [1.27, 1.15, 2.3], [1.77, 3.97, 10.13], [3.99, 10.42, 9.69], [9.13, 3.82, 3.98], [3.8, 1.63, 1.96], [0.56, 6.66, 10.06], [4.7, 10.48, 4.28], [4.1, 2.63, 10.37], [7.8, 4.08, 7.73], [3.59, 6.31, 9.32], [0.3, 6.57, 2.41], [9.79, 4.03, 9.54], [2.1, 1.36, 9.83], [6.13, 1.14, 9.25], [10.18, 1.79, 5.32], [3.56, 4.78, 4.14], [0.2, 0.64, 8.01], [1.99, 9.16, 2.43], [1.78, 2.25, 4.76], [6.21, 4.31, 2.9], [6.76, 3.26, 5.38], [5.46, 4.32, 9.0], [5.24, 6.8, 3.31], [5.61, 5.68, 0.42], [9.04, 5.44, 5.96], [6.06, 5.94, 6.0], [4.49, 9.74, 1.81], [2.81, 0.05, 7.4], [2.32, 10.24, 4.84], [2.66, 6.74, 1.26], [7.35, 9.32, 3.82], [8.26, 6.8, 3.27], [10.76, 1.99, 0.08], [6.6, 8.82, 9.27]], "Y": [[10.48, 5.06, 0.5], [1.97, 4.13, 6.15], [7.43, 4.11, 9.98]]}}, "density": {"method": "The volume that VASP's r²SCAN+rVV10 gave after the learned potential's quench.", "known_error": "It was 4% from the measured density (root mean square) in 45 oxide glasses and dense films.", "g_per_cm3": 8.91}, "thermal_conductivity": {"method": "Calculated by the harmonic theory of Allen and Feldman, in r²SCAN+rVV10 without spin, by our plane-wave PAW DFT code. That relaxed the cell's atoms again at its volume, to 0.003 eV/Å, and found its force constants by perturbation theory, at 500 eV and Γ. They were interpolated to 4×4×4 wavevectors, with the long-ranged forces of the Born charges. A mode's diffusivity sums its couplings to the others by the heat flux, and we gave that sum's delta function a Gaussian's standard deviation of 1.1 meV, which is four spacings of the lower half of the modes. The modes have Bose–Einstein statistics, and the structure is frozen at every temperature. Anharmonicity, the long free paths of sound waves, any electrons' heat and a film's interfaces are left out.", "known_error": "It usually reads low, and it failed its check on films. For about 55 bulk oxide glasses at room temperature, it gave a median 0.8 of the measured value, and 0.65 to 1.1 for eight in ten. About a quarter of those were measured as diffusivities, which we multiplied by our own heat capacities. For 19 oxide and nitride films the median was 0.8 too, but that range was 0.5 to 1.6, and it predicted the changes between one laboratory's films no better than assuming none. In–Zn and In–Ga–Zn oxides read 0.45 to 0.75, and no oxide of Hf or Zr could be checked. Other temperatures are nearly unchecked, and the cold values can be much lower still, as Si₃N₄'s was at 100 K.", "at_300_k_w_per_m_k": 0.875, "along_x_y_and_z_at_300_k_w_per_m_k": [0.851, 0.933, 0.84], "by_temperature_w_per_m_k": {"100 K": 0.434, "150 K": 0.599, "200 K": 0.723, "250 K": 0.812, "300 K": 0.875, "400 K": 0.953, "500 K": 0.995, "600 K": 1.02}}, "dielectric_response": {"method": "Perturbation theory in r²SCAN+rVV10 by our DFT code, on a shifted 2×2×2 mesh, with the ions' part from the harmonic modes at Γ. One soft mode can dominate that part in a cell.", "known_error": "These weren't themselves checked against measurements. In 356 oxide cells both constants were a median 2% above those of a method in VASP, whose static constant erred by about 25% against measured oxides. That one was 1.6 to 1.8 times too high for five of nine films with much La or Zr, and only 0.4 to 0.6 of the four highest measured constants, those of Nb₂O₅, SrTa₂O₆, LaLuO₃ and a bismuth borate.", "electronic_dielectric_constant": 4.35, "static_dielectric_constant": 20.6, "mean_born_charges_e": {"Hf": 4.93, "La": 4.32, "O": -2.5, "Y": 3.91}}, "notes_on_the_results": {"remarks": ["1 of the 6 melts showed Bragg peaks at first, and ended amorphous only when cooled again, faster."]}, "run_times": ["r²SCAN+rVV10 relaxation, perturbation theory with a field and Allen–Feldman sums in our DFT code (99 atoms): 852 s on 16 vCPUs (AMD EPYC)."]}